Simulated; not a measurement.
{"formula": "MgF2", "space_group": "P4_2/mnm", "property": "a dopant's or impurity's charge states, levels and formation energy", "of": {"defect": "Be on Mg's site"}, "series": ["Guests on Mg's site in MgF2 (P4_2/mnm)", "Be on Mg's site in different crystals"], "results": {"r²SCAN": {"method": {"name": "r²SCAN supercell at one k-point, searched from several starting structures in PBEsol, corrected for its size, and set against HSE06's band edges, with the energies of the states that are stable or nearly so from a larger supercell of 192 atoms", "program": "VASP 6.6.1 for the supercells and the alignment of the band edges, and our DFT code for the host's permittivities, gap in HSE06 and competing phases, with our own scripts for the search, the relaxations and the size correction", "known_error": "As it's run here, against 16 measured levels of s and p elements on a site (12 in Si or Ge), this method was 0.09 eV off on average, or 7% of the gap (34% at worst), where guessing mid-gap is 31% off. That passed our mark. It gave no value for 2 more. The tests of the method as it's run here weren't blind: the calculation, and our rules for which values count, were refined after results on those cases had been seen, though nothing was fitted to them. Localised holes have come out as much as 0.8 eV too deep, which for Zn in Ga₂O₃ was 108% of the measured depth. Formation energies were checked only for 8 interstitial 3d metals in Si, and were 0.43 eV (16%) from measured ones on average, and mostly too low.", "formation_energies": "They are VASP's, all lowered by 0.11 eV, which is our DFT code's difference from it on single points at a charge of 0, each with its own elements. That is because VASP's PAW files here are lighter."}, "values": {"host_band_gap_in_HSE06_eV": 9.47, "stable_charges": [1, 0], "transition_levels": [{"charges": "+1/0", "rests_on": "the carrier's orbital in the distorted cell without it, which avoids self-interaction", "above_valence_band_eV": 2.12, "below_conduction_band_eV": 7.34, "kind": "hole localised at the defect"}], "formation_energy_with_fermi_level_at_valence_band_top_eV": {"+1": -0.84, "0": 1.29}, "formation_energy_with_fermi_level_in_mid_gap_eV": 1.29, "growth_for_these_energies": {"favours_the_defect": "most", "chemical_potentials_from_elements_at_0_K_eV": {"Be": -8.34, "Mg": -9.34}, "in_equilibrium_with": ["solid BeF₂ from the Materials Project"]}, "unpaired_electrons": {"+1": 1, "0": 0}, "capture_of_a_carrier": {"charge_before": 1, "captures": "electron", "zero_phonon_line_eV": 7.34, "relaxation_energy_eV": 1.98, "mean_phonon_energy_meV": 56, "huang_rhys_factor": 35.4, "classical_barrier_to_nonradiative_capture_eV": 3.62, "emission_peak_if_radiative_eV": 5.36, "emission_width_at_300_K_eV": 0.88}}, "bader_charges": {"method": "Bader's partition of r²SCAN's density in our DFT code, on VASP's structures and spins, in units of e. They are usually much smaller than formal charges.", "by_the_cell's_charge": {"0": {"guest": 1.82, "atom_that_it_replaces": 1.8, "nearest_neighbours": [{"element": "F", "count": 6, "mean_charge": -0.9, "in_the_perfect_crystal": -0.9}]}}}, "second_code": {"method": "Our DFT code repeated the stable states in r²SCAN as single points on VASP's structures and spins, with its own PAW files and its own energies of the elements. It then searched each for a lower electronic state, with the spin free and the atoms held. The structures, the band edges, any change in a larger supercell and any hydrogen-like estimate are taken from the first calculation, so those aren't checked. For a localised carrier only the closed shell at its structure was repeated, since its energy is taken from that.", "levels_above_valence_band": {"(+1/0)": {"VASP_eV": 2.12, "dft_eV": 2.12, "difference_as_percent_of_the_gap": -0.1}}, "formation_energy_from_the_elements_in_mid_gap": {"VASP_eV": 2.4, "dft_eV": 2.29, "difference_as_percent": -4.5}, "search_by_charge": {"0": "It found no state more than 0.05 eV lower."}}}, "HSE06": {"method": {"name": "HSE06 supercell at one k-point, with the atoms relaxed from where r²SCAN left them after a search in PBEsol, and corrected for its size, with r²SCAN's changes of energy in a larger supercell of 192 atoms", "program": "Our DFT code, after the semilocal runs in VASP 6.6.1, with our own scripts for the search, the relaxations and the size correction", "known_error": "As it's run here, against 18 measured levels of s and p elements on a site (13 in Si or Ge), this method was 0.08 eV off on average, or 9% of the gap (36% at worst), and mostly too high, where guessing mid-gap is 32% off. That passed our mark. The tests of the method as it's run here weren't blind: the calculation, and our rules for which values count, were refined after results on those cases had been seen, though nothing was fitted to them. It usually binds a localised hole less deeply than the study in r²SCAN does."}, "values": {"host_band_gap_eV": 9.47, "stable_charges": [1, 0], "transition_levels": [{"charges": "+1/0", "above_valence_band_eV": 0.15, "below_conduction_band_eV": 9.31}], "capture_of_a_carrier": {"charge_before": 1, "captures": "electron", "zero_phonon_line_eV": 9.31, "relaxation_energy_eV": 1.8, "mean_phonon_energy_meV": 57, "huang_rhys_factor": 31.5, "classical_barrier_to_nonradiative_capture_eV": 7.85, "emission_peak_if_radiative_eV": 7.52, "emission_width_at_300_K_eV": 0.84}}}, "DD-RSH-CAM": {"method": {"name": "DD-RSH-CAM supercell at one k-point, with the atoms relaxed from where r²SCAN left them after a search in PBEsol, and corrected for its size, with r²SCAN's changes of energy in a larger supercell of 192 atoms", "program": "Our DFT code, after the semilocal runs in VASP 6.6.1, with our own scripts for the search, the relaxations and the size correction", "known_error": "As it's run here, against 16 measured levels of s and p elements on a site (13 in Si or Ge), this method was 0.10 eV off on average, or 10% of the gap (42% at worst), and mostly too high, where guessing mid-gap is 31% off. That passed our mark. It gave no value for 2 more. The tests of the method as it's run here weren't blind: the calculation, and our rules for which values count, were refined after results on those cases had been seen, though nothing was fitted to them. Localised holes have come out over 1 eV too deep, which for Li in MgO is over 150% of the measured depth."}, "values": {"host_band_gap_eV": 14.21, "stable_charges": [1, 0], "transition_levels": [{"charges": "+1/0", "above_valence_band_eV": 3.93, "below_conduction_band_eV": 10.29}], "capture_of_a_carrier": {"charge_before": 1, "captures": "electron", "zero_phonon_line_eV": 10.29, "relaxation_energy_eV": 2.4, "mean_phonon_energy_meV": 56, "huang_rhys_factor": 42.5, "classical_barrier_to_nonradiative_capture_eV": 6.48, "emission_peak_if_radiative_eV": 7.89, "emission_width_at_300_K_eV": 0.97}}}}, "agreement": "The functionals r²SCAN, HSE06 and DD-RSH-CAM agree that this defect can turn positive (a donor level), and that it is stable at a charge of +1 and 0. A level counts here however deep it is, and needn't dope the crystal. The one level that can be compared is (+1/0): r²SCAN, HSE06 and DD-RSH-CAM put it 22%, 2% and 28% of the way up their gaps, and differ by 26% of the gap. These results aren't independent: the hybrids start from r²SCAN's structures and spins, or from each other's, and try no other charge, and r²SCAN takes HSE06's band edges.", "formation_energy_from_the_elements_in_mid_gap": {"about": "The guest comes from its element at 0 K, and any atom that it replaces returns to its own, so no compound limits their chemical potentials. The Fermi level is in the middle of HSE06's gap, and each method has its own lowest charge there. The elements have r²SCAN's structures and magnetic orders in each method, but for weak moments and moves worth under 0.05 eV, and any change that r²SCAN found in a larger supercell is added in each. Unless it's noted otherwise, the r²SCAN and rev-vdW-DF2 values are VASP's, shifted by our DFT code's difference from it on single points in r²SCAN. The HSE06 value comes from the same code and supercells as its levels, with no dispersion forces. The rev-vdW-DF2 value comes from single points in VASP on r²SCAN's structures and spins, at each charge within 0.5 eV of the lowest in r²SCAN. HSE06's and rev-vdW-DF2's formation energies haven't been checked against measurements.", "r²SCAN": {"program": "VASP, shifted towards our DFT code", "charge": 0, "energy_eV": 2.29}, "HSE06": {"program": "our DFT code", "charge": 0, "energy_eV": 2.21, "by_charge_with_fermi_level_at_valence_band_top_eV": {"+1": 2.05, "0": 2.21}}, "rev-vdW-DF2": {"program": "VASP, shifted towards our DFT code", "charge": 0, "energy_eV": 1.99}, "agreement": {"on_the_sign": "they agree", "spread_eV": 0.3, "spread_as_percent_of_the_mean_size": 14}}, "explaining_quantities": {"about": "These are for the first supercell, and the charges that came out stable, except those whose energy is only an estimate. Each functional relaxes from the last one's structure, and stops once it's predicted to gain under 8 meV more (16 in r²SCAN, after its first step), so distances may be a few hundredths of an Å off its own minimum, or still the last one's. One k-point can split bonds that should be equal, by as much as 6% for a soft centre in a narrow gap, and so a splitting of that size doesn't show a real distortion. A guest's move off its site may be false too. Orbitals are Kohn–Sham ones at the supercell's one k-point, which misses the band edges, and count from that functional's own valence-band top with no correction for the cell's charge, so they aren't transition levels. The nearest atoms needn't all be bonded.", "host_band_edges_on_r²SCAN's_structure_with_the_mean_potentials_aligned": {"r²SCAN": {"valence_band_top_eV": 0.0, "conduction_band_bottom_eV": 8.05}, "HSE06": {"valence_band_top_eV": -1.13, "conduction_band_bottom_eV": 8.34}}, "host_static_permittivity_in_r²SCAN_principal_values": [4.6, 5.4, 5.4], "r²SCAN": {"moments_and_shares": "within VASP's atomic spheres", "nearest_atoms_of_the_replaced_atom_Å": {"F": [1.98, 1.98, 1.99, 1.99, 1.99, 1.99]}, "by_charge": {"+1": {"nearest_atoms_Å": {"F": [1.57, 1.77, 1.77, 1.78, 1.78, 2.35]}, "guest_off_its_site_Å": 0.41, "largest_move_of_a_host_atom_Å": 0.28, "percent_of_the_trapped_carrier_on_the_guest": 0}, "0": {"no_atom_moved_in_this_functional": true, "nearest_atoms_Å": {"F": [1.8, 1.8, 1.81, 1.81, 1.81, 1.85]}, "guest_off_its_site_Å": 0.02, "largest_move_of_a_host_atom_Å": 0.2, "the_cell's_moment_μB": 0, "highest_filled_orbital": {"eV": 0.01, "percent_on_the_guest": 0}, "lowest_empty_orbital": {"eV": 8.59, "percent_on_the_guest": 1}}}}, "HSE06": {"moments_and_shares": "Hirshfeld's and Voronoi's, in our DFT code", "nearest_atoms_of_the_replaced_atom_Å": {"F": [1.98, 1.98, 1.99, 1.99, 1.99, 1.99]}, "by_charge": {"+1": {"nearest_atoms_Å": {"F": [1.56, 1.77, 1.77, 1.77, 1.78, 2.32]}, "guest_off_its_site_Å": 0.4, "largest_move_of_a_host_atom_Å": 0.28, "the_cell's_moment_μB": 1, "moment_on_the_guest_μB": 0.0, "highest_filled_orbital": {"eV": -0.14, "percent_on_the_guest": 0}, "lowest_empty_orbital": {"eV": 0.83, "percent_on_the_guest": 0}}, "0": {"no_atom_moved_in_this_functional": true, "nearest_atoms_Å": {"F": [1.8, 1.8, 1.81, 1.81, 1.81, 1.85]}, "guest_off_its_site_Å": 0.02, "largest_move_of_a_host_atom_Å": 0.2, "the_cell's_moment_μB": 0, "highest_filled_orbital": {"eV": 0.0, "percent_on_the_guest": 0}, "lowest_empty_orbital": {"eV": 10.01, "percent_on_the_guest": 1}}}}, "DD-RSH-CAM": {"moments_and_shares": "Hirshfeld's and Voronoi's, in our DFT code", "nearest_atoms_of_the_replaced_atom_Å": {"F": [1.99, 1.99, 1.99, 1.99, 1.99, 1.99]}, "by_charge": {"+1": {"nearest_atoms_Å": {"F": [1.53, 1.76, 1.77, 1.77, 1.77, 2.29]}, "guest_off_its_site_Å": 0.45, "largest_move_of_a_host_atom_Å": 0.29, "the_cell's_moment_μB": 1, "moment_on_the_guest_μB": 0.0, "highest_filled_orbital": {"eV": -0.12, "percent_on_the_guest": 0}, "lowest_empty_orbital": {"eV": 8.1, "percent_on_the_guest": 0}}, "0": {"nearest_atoms_Å": {"F": [1.79, 1.79, 1.8, 1.8, 1.82, 1.87]}, "guest_off_its_site_Å": 0.02, "largest_move_of_a_host_atom_Å": 0.21, "the_cell's_moment_μB": 0, "highest_filled_orbital": {"eV": 0.06, "percent_on_the_guest": 0}, "lowest_empty_orbital": {"eV": 14.78, "percent_on_the_guest": 1}}}}}, "structure": {"host": {"relaxed_in": "r²SCAN", "relaxed_by": "our DFT code", "cell": {"a": 4.619, "c": 3.045}, "sites": [["Mg", "2a", 0, 0, 0], ["F", "4f", 0.303, 0.303, 0]], "starting_structure": "a measured one from the Crystallography Open Database"}, "defect_in_r²SCAN": {"supercell_vectors_Å": [[9.239, 0.0, -3.045], [0.0, 4.619, -9.134], [4.619, 9.239, 0.0]], "the_16_nearest_atoms_from_the_guest_by_charge_Å": {"+1": [["F", 1.1, 1.12, -0.01], ["F", -1.09, 0.56, 1.28], ["F", -1.09, 0.57, -1.28], ["F", 0.58, -1.09, 1.27], ["F", 0.58, -1.09, -1.28], ["F", -1.65, -1.67, 0.0], ["Mg", -0.3, -0.31, 2.96], ["Mg", -0.29, -0.3, -2.96], ["Mg", 2.05, 2.05, 1.53], ["Mg", 2.05, 2.05, -1.55], ["F", 1.11, 1.1, 3.0], ["F", -1.7, 2.95, 0.01], ["F", 1.11, 1.11, -3.02], ["F", 2.98, -1.7, 0.0], ["Mg", -2.58, 1.99, -1.48], ["Mg", -2.58, 1.99, 1.5]], "0": [["F", -0.86, 0.84, 1.34], ["F", -0.86, 0.84, -1.35], ["F", 1.28, 1.28, -0.01], ["F", 0.85, -0.87, -1.35], ["F", 0.86, -0.87, 1.34], ["F", -1.3, -1.32, -0.01], ["Mg", -0.01, -0.02, 2.96], ["Mg", -0.01, -0.02, -2.97], ["Mg", 2.26, 2.25, 1.5], ["Mg", 2.25, 2.25, -1.52], ["F", -1.41, 3.24, -0.01], ["F", 3.24, -1.43, -0.01], ["F", -3.25, 1.4, -0.01], ["Mg", -2.27, -2.28, 1.5], ["Mg", -2.28, 2.27, 1.49], ["Mg", -2.28, 2.27, -1.5]]}}}, "notes": {"on all the methods": ["Charges from +2 to −2 were calculated, in a supercell of 78 atoms whose images lie 9.7 Å apart. There, at one mean-value k-point, away from Γ, VASP relaxed 25 defect structures with PBEsol, and then, with r²SCAN, the best at each charge that the defect held. A relaxation stops, often at its first step in the second functional, once it is predicted to gain under 4 meV more in the first or 8 meV in the second (16 after its first step), and that gain is counted. One that runs out of steps may have up to 50 meV left. The size correction (after Kumagai and Oba) uses a static permittivity of 4.6 to 5.4 by axis. Of the structures in PBEsol, 4 began from random distortions, at a charge of 0. Where PBEsol left other forms near the best there, the lowest few were relaxed in r²SCAN too. That stage found no clearly lower state that is counted.", "An electron that might trap itself beside it wasn't sought.", "Only the nearest neighbours are listed, so longer bonds may be left out.", "Every value leaves out spin–orbit coupling, which in r²SCAN hardly changes the host's gap.", "The host was relaxed with its symmetry kept. On a coarser k-mesh that both codes took, VASP's gap with the supercell's PAW files differs from our DFT code's in HSE06 by −0.035 eV (−0.4%), and in DD-RSH-CAM by −0.087 eV (−0.6%). The conduction-band bottom is set by our DFT code's gap, so depths below it from VASP's cells would change by as much against VASP's own.", "DD-RSH-CAM's share of exact exchange comes from the electronic permittivity in r²SCAN, and wasn't made self-consistent. Fitted to the screening in the random-phase approximation on r²SCAN's bands, its inverse range is 1.53 Å⁻¹.", "The search can still miss a lower structure. In 91 settled defects of a random sample, twelve further random starting structures at each charge that they held lowered the least energy at some Fermi level by over 0.1 eV in 11, in r²SCAN's first supercell. The median of those falls was 0.4 eV (17% of the gap), and the largest 1.9 eV. Counting unstable charges too, 27 of 424 states fell by over 0.1 eV. This record's values include no such further random structures.", "To scale any error here, 0.1 eV is 1.1% of this crystal's gap in HSE06. The tests and other runs of ours that the methods' notes cite mostly used earlier builds of the programs."], "on r²SCAN": ["Aligned by the mean electrostatic potential, HSE06's valence-band top lies 1.13 eV below r²SCAN's, and its conduction-band bottom 0.29 eV above r²SCAN's, whose gap is 8.05 eV with the supercell's settings. Unless it is said below, a deep level stays put while those edges move, so its depth changes by that edge's shift.", "With r²SCAN, VASP also relaxed the states that are stable or nearly so in a larger supercell, of 192 atoms whose images lie 13.1 Å apart, and corrected them likewise. That changed their energies by +0.02 eV at +1 with the hole trapped and −0.01 eV at 0. The results include those changes, while the structures and the relaxation that follows a capture are the first cell's. Any other charge takes the change of the nearest one that was repeated without a trapped carrier. Counting from the valence-band top, the first cell alone gave (+1/0) at 2.15 eV.", "At the level (+1/0) the hole is localised on a single F (one with 1 Be and 2 Mg neighbours). Its energy is taken from the orbital that it empties, in the distorted cell with that orbital filled, since r²SCAN would spread it out, and moves with the valence-band top from r²SCAN to HSE06.", "At a charge of 0, it has 6 F at 1.80 to 1.85 Å, where Mg had 6 F at 1.99 Å. At a charge of +1 the defect has the localised hole. 94% of its orbital is on one F. The F's bond to Be, of 1.85 Å, lengthens by 0.49 Å, and its 2 bonds to Mg, of 2.03 Å, lengthen by 0.20 Å.", "At a charge of +1 the defect can capture an electron from the conduction-band bottom, which frees 7.34 eV. The atoms then move, by 3.1 amu^½ Å in mass-weighted distance, and give 1.98 eV to phonons, so the emission peaks at 5.36 eV. Of that relaxation, 0.65 eV is the correction for the cell's size, mostly for the ions' polarisation beyond it. The motion and its forces are only those within the cell. By the forces that set off that motion, the phonons' mean energy is 56 meV, and so the Huang–Rhys factor is 35. That makes the band 0.78 eV wide at half its height in the cold, and 0.88 eV at 300 K. The two states' parabolas cross 3.6 eV up, which is the classical barrier to capture without light. Any error in HSE06's gap passes into these energies. Stiff modes rule the phonons' mean energy, so the Huang–Rhys factor is a lower bound. In our tests of an earlier version of this method in GaN, emission peaks were 0.15 to 0.9 eV too low, or 4 to 26% of its gap.", "By this method a hole also traps itself in the perfect crystal, by 1.42 eV, so no more than the rest of its depth binds it to the defect.", "F₂ is taken as no richer than at 1000 K and 1 bar, and all else is at 0 K. With the Fermi level less than 0.84 eV above the valence-band top its energy is below zero, so it would form until it had pushed the Fermi level back.", "HSE06 often makes so wide a gap too narrow, by a few tenths of an eV or, in the widest, by over 2 eV, so levels may lie further from one edge or both than is given, and one just inside the true gap may be missed. The edges' error also passes into the formation energies of charged states, and of those with a shallow or localised carrier.", "The chemical potentials rest on energies at 0 K in r²SCAN, by our DFT code, of the elements, the host and any competing phases, each relaxed within its symmetry and searched for lower magnetic states in small cells. Those phases were picked from lists of known and predicted crystals by earlier calculations and learned potentials' estimates, so one may have been missed. Unmeasured cells that seem to be only the host with a little of the guest weren't counted.", "The formation energy depends only on the difference between the two chemical potentials, and other pairs may give the same."], "on HSE06": ["Our DFT code then relaxed the perfect cell and three of the defect's structures in HSE06, on the same lattice. The perfect cell's atoms hardly moved. The valence-band top and the gap of 9.47 eV are HSE06's by our DFT code for the crystal's own cell, whose atoms were relaxed likewise, but on a k-mesh and with its symmetry kept. That hardly changed the gap.", "At each structure's end our DFT code searched for a lower electronic state, with the net spin free. The atoms were held in that search, so it can miss a state that is lower only once they have moved. For the states that count it found none more than 0.03 eV lower.", "With r²SCAN, VASP also relaxed the states that are stable or nearly so in a larger supercell, of 192 atoms whose images lie 13.1 Å apart, and corrected them likewise. That changed their energies by +0.02 eV at +1 and −0.01 eV at 0. HSE06 wasn't run in that cell, and its energies at those charges are given the same changes. Any other charge takes the change of the nearest one that was repeated without a trapped carrier. Where its own hole is spread and not trapped, that state takes the change of the one without it.", "As the Fermi level rises through the gap, the defect's charge goes from +1 to 0. (+1/0) lies 0.15 eV above the valence-band top and 9.31 eV below the conduction-band bottom. No negative state was found to be stable in the gap.", "Counting from the valence-band top, the study from r²SCAN's energies, in the same gap, has (+1/0) at 2.12 eV. That study's energy at a charge of +1 isn't plain r²SCAN's, whose self-interaction tends to spread a carrier. The trapped hole's energy is taken from its orbital, as calculated in the same structure without that carrier.", "At a charge of 0, it has 6 F at 1.80 to 1.85 Å, where Mg had 6 F at 1.99 Å. At a charge of +1, with one unpaired electron and 78% of the atoms' spin on one F, it has 5 F at 1.56 to 1.78 Å, where Mg had 6 F at 1.99 Å (of which 1 F is now 2.32 Å away), and lies 0.4 Å off the site.", "The defect's own relaxation in HSE06 gained 0.01 eV at +1 and 0.00 eV at 0. With self-interaction taken out, the study in r²SCAN traps a hole 2.12 eV from the valence-band top, at a charge of +1. Methods can differ by half an eV or more on such a carrier, even on one structure.", "At a charge of +1 the defect can capture an electron from the conduction-band bottom, which frees 9.31 eV. The atoms then move, by 2.9 amu^½ Å in mass-weighted distance, and give 1.80 eV to phonons, so the emission peaks at 7.52 eV. Of that relaxation, 0.64 eV is the correction for the cell's size, mostly for the ions' polarisation beyond it. The motion and its forces are only those within the cell. By the forces that set off that motion, the phonons' mean energy is 57 meV, and so the Huang–Rhys factor is 31. That makes the band 0.76 eV wide at half its height in the cold, and 0.84 eV at 300 K. The two states' parabolas cross 7.8 eV up, which is the classical barrier to capture without light. Any error in HSE06's gap passes into these energies. Stiff modes rule the phonons' mean energy, so the Huang–Rhys factor is a lower bound. This hybrid's light, as it's calculated here, wasn't checked against measurement.", "HSE06 often makes so wide a gap too narrow, by a few tenths of an eV or, in the widest, by over 2 eV, so levels may lie further from one edge or both than is given, and one just inside the true gap may be missed.", "The search can miss holes that are trapped on separate anions, and the hybrid was given a further start for them only where its notes say so, on one choice of atoms. So a state with several holes may lie lower than any here, by some tenths of an eV or more, which would move or add levels on the valence band's side."], "on DD-RSH-CAM": ["Our DFT code then relaxed the perfect cell and three of the defect's structures in DD-RSH-CAM, on the same lattice. The perfect cell's atoms moved by up to 0.01 Å, which gained 0.03 eV, and the defect's structures were given the same moves beforehand. The valence-band top and the gap of 14.21 eV are DD-RSH-CAM's by our DFT code for the crystal's own cell, whose atoms were relaxed likewise, but on a k-mesh and with its symmetry kept. That widened the gap by 0.01 eV. DD-RSH-CAM's share of exact exchange falls from 100% at short range to 51% at long range, which is the inverse of the crystal's electronic permittivity, and is half way between at 0.3 Å.", "At each structure's end our DFT code searched for a lower electronic state, with the net spin free. The atoms were held in that search, so it can miss a state that is lower only once they have moved. For the states that count it found none more than 0.03 eV lower.", "With r²SCAN, VASP also relaxed the states that are stable or nearly so in a larger supercell, of 192 atoms whose images lie 13.1 Å apart, and corrected them likewise. That changed their energies by +0.02 eV at +1 and −0.01 eV at 0. DD-RSH-CAM wasn't run in that cell, and its energies at those charges are given the same changes. Any other charge takes the change of the nearest one that was repeated without a trapped carrier. Where its own hole is spread and not trapped, that state takes the change of the one without it.", "As the Fermi level rises through the gap, the defect's charge goes from +1 to 0. (+1/0) lies 3.93 eV above the valence-band top and 10.29 eV below the conduction-band bottom. No negative state was found to be stable in the gap.", "Counting from the valence-band top, the study from r²SCAN's energies, in HSE06's gap of 9.5 eV, has (+1/0) at 2.12 eV. That puts (+1/0) 7.34 eV below HSE06's conduction-band bottom. That study's energy at a charge of +1 isn't plain r²SCAN's, whose self-interaction tends to spread a carrier. The trapped hole's energy is taken from its orbital, as calculated in the same structure without that carrier.", "At a charge of 0, it has 6 F at 1.79 to 1.87 Å, where Mg had 6 F at 1.99 Å. At a charge of +1, with one unpaired electron and 96% of the atoms' spin on one F, it has 5 F at 1.53 to 1.77 Å, where Mg had 6 F at 1.99 Å (of which 1 F is now 2.29 Å away), and lies 0.5 Å off the site.", "The defect's own relaxation in DD-RSH-CAM gained 2.04 eV at +1 and 0.01 eV at 0. With self-interaction taken out, the study in r²SCAN traps a hole 2.12 eV from the valence-band top, at a charge of +1. Methods can differ by half an eV or more on such a carrier, even on one structure.", "At a charge of +1 the defect can capture an electron from the conduction-band bottom, which frees 10.29 eV. The atoms then move, by 3.4 amu^½ Å in mass-weighted distance, and give 2.40 eV to phonons, so the emission peaks at 7.89 eV. Of that relaxation, 0.68 eV is the correction for the cell's size, mostly for the ions' polarisation beyond it. The motion and its forces are only those within the cell. By the forces that set off that motion, the phonons' mean energy is 56 meV, and so the Huang–Rhys factor is 42. That makes the band 0.87 eV wide at half its height in the cold, and 0.97 eV at 300 K. The two states' parabolas cross 6.5 eV up, which is the classical barrier to capture without light. Any error in DD-RSH-CAM's gap passes into these energies. Stiff modes rule the phonons' mean energy, so the Huang–Rhys factor is a lower bound. This hybrid's light, as it's calculated here, wasn't checked against measurement.", "In our tests on seven alkali halides, DD-RSH-CAM's gap was within 0.45 eV of the measured one in five, and 0.8 and 1.3 eV too wide in the two fluorides. So this gap may be too wide, and levels may lie nearer one edge or both than is given.", "The search can miss holes that are trapped on separate anions, and the hybrid was given a further start for them only where its notes say so, on one choice of atoms. So a state with several holes may lie lower than any here, by some tenths of an eV or more, which would move or add levels on the valence band's side."]}, "run_times": ["HSE06 single point, with a search for lower states, in our DFT code, 2 runs (78 atoms): 82 to 225 s each on 8 vCPUs (AMD EPYC).", "HSE06 relaxation, with a search for lower states, in our DFT code, 4 runs (78 atoms): 119 to 1,606 s each on 8 vCPUs (AMD EPYC, Intel Xeon).", "HSE06 band edges of the host in our DFT code (6 atoms): 5 s on 16 vCPUs (AMD EPYC).", "HSE06 relaxation of the host's own cell in our DFT code (6 atoms): 10 s on 8 vCPUs (AMD EPYC).", "HSE06 band edges of the host in our DFT code (6 atoms): 11 s on 8 vCPUs (AMD EPYC).", "DD-RSH-CAM single point, with a search for lower states, in our DFT code, 2 runs (78 atoms): 171 to 546 s each on 8 vCPUs (AMD EPYC).", "DD-RSH-CAM relaxation, with a search for lower states, in our DFT code, 5 runs (78 atoms): 270 to 2,046 s each on 8 vCPUs (AMD EPYC, Intel Xeon).", "DD-RSH-CAM band edges of the host in our DFT code (6 atoms): 10 s on 16 vCPUs (AMD EPYC).", "DD-RSH-CAM relaxation of the host's own cell in our DFT code (6 atoms): 80 s on 8 vCPUs (Intel Xeon).", "DD-RSH-CAM band edges of the host in our DFT code (6 atoms): 14 s on 8 vCPUs (AMD EPYC).", "HSE06 single point of a reference in our DFT code, 2 runs (2 atoms): 10 to 24 s each on 8 vCPUs (AMD EPYC).", "r²SCAN single point, with a search for lower states, in our DFT code, 3 runs (78 atoms): 30 to 82 s each on 8 vCPUs (AMD EPYC, Intel Xeon).", "r²SCAN single point of a reference in our DFT code, 2 runs (2 atoms): 4 to 11 s each on 8 vCPUs (AMD EPYC, Intel Xeon)."]}